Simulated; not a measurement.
{"formula": "HfGeS", "space_group": "P4/nmm", "property": "plasma frequency and Fermi velocity", "method": {"name": "r²SCAN", "program": "The DFT code and BoltzTraP2 26.3.1", "known_error": "In our tests on 28 metals, its plasma frequencies missed the measured ones by 13% in the median and were mostly too high, most of all in the magnets Fe and FeSn, at 1.7 and 2.6 times the measured."}, "caution": "Some of these results are doubtful; see the notes after them.", "structure": {"origin_choice": 2, "cell": {"a": 3.621, "c": 7.95}, "sites": [["Hf", "2c", 0.25, 0.25, 0.2736], ["Ge", "2a", 0.75, 0.25, 0], ["S", "2c", 0.25, 0.25, 0.6201]], "relaxed_in": "r²SCAN", "starting_structure": "a measured one from the Crystallography Open Database"}, "values": {"plasma_frequency_eV": null, "rms_fermi_velocity_1e5_m_per_s": null, "resistivity_times_mean_free_path_1e-16_ohm_m2": null}, "ground_state": {"method": "r²SCAN", "program": "dft", "energy_above_hull_meV_per_atom": 0, "magnetic_order": "none"}, "notes_on_the_results": {"notes": ["BoltzTraP2 interpolated the bands from 2990 irreducible k-points. The sums over the Fermi surface are at 300 K, without spin–orbit coupling. The plasma frequency is Drude's, unscreened. All electrons are taken to have one mean free path λ, which isn't calculated. Correlations that make electrons heavier are left out. The figures below failed a check, so they are only a guide, and aren't given as values.", "The plasma frequency is 3.17 eV in the ab plane and 1.10 along c, with a root mean square of 2.66. The root-mean-square velocity is 5.98 × 10⁵ m/s.", "The resistivity times λ is 33.5 × 10⁻¹⁶ Ω m² in the ab plane and 180 along c, with a harmonic mean of 46.0.", "These figures aren't settled: between the two densest k-meshes that were used, the lowest, the middle and the highest plasma frequency differ by 0.09, 0.30 and 0.30 eV, and their root mean square by 9%.", "These figures fail our check of the slopes at some points, where the interpolated ones are about 15% too shallow."]}, "run_times": {"this_property": ["r²SCAN single point with band energies, 6 runs (6 atoms, 432 k-points): from 7 s (bands at 75 k-points) to 36 s (bands at 320 k-points) on 4 vCPUs, summing to 2.0 min.", "r²SCAN single point with band energies, 4 runs (6 atoms, 432 k-points): from 12 s (bands at 455 k-points) to 29 s (bands at 1,176 k-points) on 16 vCPUs (AMD EPYC), summing to 78 s.", "BoltzTraP2, band interpolation and Boltzmann transport, 5 runs (6 atoms): from 3 s (3 bands, 75 irreducible k-points) to 47 s (4 bands, 2,990 irreducible k-points) on 4 vCPUs (AMD EPYC), summing to 66 s.", "Together these used 33 vCPU-minutes."]}}